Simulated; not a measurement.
{"formula": "Cs3Pr2PmS6", "space_group": "C2/m", "property": "point defect", "of": {"defect": "Cs vacancy", "site": ["Cs", "4g", 0, 0.3327, 0]}, "method": {"name": "DD-RSH-CAM supercell at one k-point, with the atoms held where r²SCAN+rVV10 left them after a search in PBEsol, and corrected for its size", "program": "VASP 6.6.1, with our DFT code for the band gap and the permittivities, and pydefect 0.10.1 for the correction"}, "notes": ["The remaining notes are on the crystal's structure and ground state.", "Pr and Pm are calculated as trivalent, with their 4f electrons held in the core, so those moments and levels are left out. Their PAW files are pslibrary's, regenerated with an added f projector that was set by agreement with VASP.", "The gap in r²SCAN+rVV10 is usually too narrow, but the 4f levels that are left out, above all Pr's and Tb's, can really lie inside a wide gap, and make the real one narrower still."], "caution": "Some of these results are doubtful; see the notes after them.", "values": {"stable_charges": null, "transition_levels": null}, "structure": {"cell": {"a": 7.309, "b": 12.66, "c": 8.42, "beta": 106.81}, "sites": [["Cs", "2a", 0, 0, 0], ["Cs", "4g", 0, 0.3327, 0], ["Pr", "4h", 0, 0.1667, 0.5], ["Pm", "2d", 0, 0.5, 0.5], ["S", "4i", 0.2336, 0, 0.6893], ["S", "8j", 0.2278, 0.3352, 0.6891]], "relaxed_in": "r²SCAN+rVV10", "starting_structure": "a calculated one from the Alexandria database"}, "ground_state": {"method": "r²SCAN+rVV10", "program": "our DFT code", "energy_above_hull_meV_per_atom": 3, "magnetic_order_without_4f_moments": "none"}, "notes_on_the_results": {"notes": ["Charges from +1 to −1 were calculated, in a supercell of 48 atoms whose images lie 11.9 Å apart. There, at one mean-value k-point, away from Γ, VASP relaxed six defect structures with PBEsol, and then, with r²SCAN+rVV10, the best at each charge that the defect held. A relaxation stops, often at its first step in the second functional, once it is predicted to gain under 4 meV more in the first or 8 meV in the second, and that gain is counted. One that runs out of steps may have up to 50 meV left. The size correction (after Kumagai and Oba) uses a static permittivity of 8.7 to 14.4 by axis. Of two sites it is on the one that is lowest at a charge of −1, by 0.00 eV in PBEsol. Its other charges were started only there, and on another site its levels may differ.", "VASP then ran DD-RSH-CAM on two of the defect's structures and on the perfect cell, with the atoms held. Those are the states that were stable in r²SCAN or might become so, and the hybrid hasn't tested any other charge. The valence-band top is the perfect cell's highest level, moved by r²SCAN's step from its k-point to the true top, and the gap of 3.7 eV is DD-RSH-CAM's by our DFT code. The 4f electrons of Pr and Pm are held in the core, so any band edge, level or trapping that they would bring is left out. DD-RSH-CAM's share of exact exchange falls from 100% at short range to 21% at long range, which is the inverse of the crystal's electronic permittivity, and is half way between at 0.4 Å.", "Its levels in DD-RSH-CAM aren't settled, since at a charge of 0 a carrier has a wide orbital, which in so small a cell gains up to 0.3 eV too much by exchange with itself.", "Counting from the valence-band top, the study from r²SCAN+rVV10's energies, in HSE06's gap of 3.0 eV, has (0/−1) at 0.41 eV. That puts (0/−1) 2.59 eV below HSE06's conduction-band bottom. That study's energy at a charge of 0 isn't plain r²SCAN's, whose self-interaction tends to spread a carrier. The trapped hole's energy is taken from its orbital, as calculated in the same structure without that carrier.", "These further numbers aren't settled. By DD-RSH-CAM's own states, at 0 and −1, (0/−1) lies 0.61 eV above the valence-band top. The energy of so spread a hole depends on the cell. At its one k-point, the perfect crystal's highest filled level lies 0.14 eV below the valence-band top, and the hole gains up to 0.33 eV by exchange with itself."], "on_the_method": {"known_error": "This sort of defect wasn't checked systematically, but donors' levels deeper than 0.1 eV were 0.4 eV from measured ones on average, and anion vacancies' 0.2 eV."}}, "run_times": {"this_property": ["Our DFT code, r²SCAN DFPT permittivity and Born charges with their ground state (12 atoms, 45 k-points, 288-point k-mesh for the field's response in a reduced basis, 336-point k-mesh for the sum of the electric susceptibility): 6.0 min on 16 vCPUs (Intel Xeon).", "Our DFT code, RPA@r²SCAN dielectric matrix at one q-point with its ground state (12 atoms, 3 k-points, 1,556 empty bands, 150 eV screening cutoff): 25 s on 16 vCPUs (AMD EPYC).", "Our DFT code, DD-RSH-CAM single point (12 atoms, 30 k-points): 2.3 min on 16 vCPUs (Intel Xeon).", "Our DFT code, DD-RSH-CAM's screened stand-in single point with band energies (12 atoms, 30 k-points, bands at 5 k-points): 2.2 min on 16 vCPUs (AMD EPYC).", "Our DFT code, r²SCAN single point, 2 runs (12 atoms): 15 s (30 k-points) and 28 s (100 k-points) on 4 vCPUs (Intel Xeon).", "Our DFT code, r²SCAN single point with band energies, 2 runs (12 atoms, 30 k-points): 12 s (bands at 77 k-points) and 14 s (bands at 51 k-points) on 16 vCPUs (Intel Xeon).", "Our DFT code, r²SCAN single point with band energies, 2 runs (12 atoms): 18 s (48 k-points, bands at 4 k-points) and 29 s (30 k-points, bands at 36 k-points) on 4 vCPUs (Intel Xeon).", "Our DFT code, HSE06 single point with band energies (12 atoms, 30 k-points, bands at 5 k-points): 2.4 min on 16 vCPUs (AMD EPYC).", "Our DFT code, r²SCAN DFPT Γ-point phonons, permittivity and Born charges with their ground state (12 atoms, 45 k-points, 288-point k-mesh for the field's response in a reduced basis, 336-point k-mesh for the sum of the electric susceptibility): 4.1 min on 16 vCPUs (AMD EPYC).", "pydefect, finite-size charge corrections, 10 runs: 1 to 4 s each on 4 vCPUs (AMD EPYC), summing to 17 s.", "Its runs, timed or not, include those on the perfect crystal, and the semilocal search for the defect's structures."]}}